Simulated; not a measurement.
{"formula": "YCuO3", "space_group": "Pnma", "property": "band gap under pressure", "method": {"name": "r²SCAN, from cells of slightly less and more volume with the shape and atoms relaxed, at 0 K", "program": "dft", "known_error": "In our tests of r²SCAN on nine mostly stiff crystals without moments, the gap's dE/d ln V was on average 1.0 eV from the measured one and its dE/dP 7 meV per GPa, though a soft crystal's error per GPa can be many times that."}, "caution": "Some of these results are doubtful; see the notes after them.", "structure": {"cell": {"a": 6.22, "b": 6.959, "c": 5.199}, "sites": [["Y", "4c", 0.1039, 0.25, 0.4757], ["Cu", "4a", 0, 0, 0], ["O", "4c", 0.4555, 0.25, 0.6192], ["O", "8d", 0.155, 0.5495, 0.7074]], "relaxed_in": "r²SCAN", "starting_structure": "a calculated one from the Materials Project"}, "values": {"gap_slope_with_pressure_meV_per_GPa": -5.1, "gap_slope_with_log_volume_eV": 0.66, "least_direct_gap_slope_with_log_volume_eV": null, "hydrostatic_bulk_modulus_GPa": 129}, "ground_state": {"method": "r²SCAN", "program": "dft", "energy_above_hull_meV_per_atom": 31, "band_gap_eV": 0.47, "magnetic_order": "none"}, "notes_on_the_results": {"notes": ["With 2% less and more volume (steps of 0.02 in ln V), and the shape and atoms relaxed, the pressure changes by +2.72 and −2.44 GPa, which is a bulk modulus of 129 GPa. Each 1% of volume changes a by 0.65%, b by −0.01% and c by 0.36%.", "The r²SCAN gap changes by −15 meV when squeezed and by +11 meV when stretched, so dE/d ln V is 0.66 eV and dE/dP is −5.1 meV per GPa.", "The least direct gap changes by −84 meV when squeezed and by +26 meV when stretched. Those make no single slope. The squeezed side alone gives a dE/d ln V of 4.22 eV and the stretched side 1.30, and neither counts as a result.", "A slope of under 1 eV in the volume is within the method's error, so even its sign is unsure.", "The remaining notes are on the crystal's structure and ground state.", "Another structure of this formula, one from Alexandria in space group Pbcm, lies 23 meV per atom below the crystal.", "In r²SCAN, a gap as narrow as this crystal's is often half the real one, or less."]}, "run_times": {"this_property": ["r²SCAN relaxation in a fixed cell, 6 runs (20 atoms, 180 k-points): from 13 s (1 step) to 21 s (5 steps) on 16 vCPUs (AMD EPYC), summing to 1.7 min.", "r²SCAN single point with band energies, 3 runs (20 atoms, 120 k-points): from 11 s (bands at 50 k-points) to 13 s (bands at 57 k-points) on 16 vCPUs (AMD EPYC), summing to 36 s.", "Together these used 37 vCPU-minutes."]}}